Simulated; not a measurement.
{"material": "amorphous SiO₂/largely crystalline HfO₂ with an oxide layer of 75% Lu and 25% Ba", "family": "dipole layers between amorphous silica and largely crystalline hafnia", "design": {"dopant": "Lu", "codopant": "Ba", "share": 25}, "added_cations_1e14_per_cm2": {"Ba": 1.81, "Lu": 5.44}, "method": "Learned potentials made this structure. NEP89 quenched the two films, and PET-MAD relaxed them, and then, with every mass set to 25 u, melted the middle of the stack at 5000 K, held it at 3200 K for 4.5 ps, cooled it to 1400 K in 9 ps and then to 100 K, and relaxed it. r²SCAN at 500 eV (PAW, Γ point, dipole correction) then relaxed it for up to 12 steps, towards 0.12 eV/Å. Atoms tagged 0 stayed where the potentials put them, and those tagged 2 moved as one body. The undoped stacks' and crystalline oxides' values were calculated beforehand in the DFT code, with the same PAW files. A threshold shift is the vacuum step of a blank, which is the same stack with a layer of HfO₂, less this stack's.", "check_against_measurements": "This method missed its check: for six elements, differences between mean shifts were 0.32 V off, where 0.25 was allowed and predicting no change gives 0.44. That supports a large change's direction, and not its size. The other quantities are unchecked. No measured shift was compared for Ba. No measured shift was compared for Lu.", "limits": "There is no silicon channel, gate metal or fixed charge, and the layer was put at the interface by hand. The potentials have no explicit long-range electrostatics. PET-MAD's energies favour large dipoles more than r²SCAN's do, so it probably exaggerates differences between layers. The slab's free faces can set its gap. The melt's height is fixed by an assumed volume for each oxide, which the added thickness mostly repeats.", "note": "This is one small glass. Its step scatters from glass to glass by 0.6 to 1.2 V, depending on the layer, so only the mean of many is a prediction. A state's shares are as the DFT code divides it among the atoms, and another division would give other shares.", "zero_of_the_shifts": "The blank only adds HfO₂ to HfO₂, which should shift nothing, yet its vacuum step lies 0.26 ± 0.05 V from that of the stack with no layer, for an unknown cause. So the zero of these shifts is unsure by about that much, and those from the blank were mostly more negative than the measured ones.", "threshold_shift_of_all_cells_V": {"mean": -0.548, "standard_error": 0.073, "cells": 128, "mean_from_the_stack_with_no_layer": -0.284}, "r2SCAN": {"vacuum_step_hafnia_less_silica_eV": -1.556, "slab_gap_eV": 3.946, "highest_filled_state_shares": {"O": 0.92, "Si": 0.01, "Hf": 0.01, "Ba": 0.0, "Lu": 0.06}, "lowest_empty_state_shares": {"O": 0.39, "Si": 0.0, "Hf": 0.61, "Ba": 0.0, "Lu": 0.0}, "threshold_shift_V": 0.502, "largest_force_left_eV_per_angstrom": 0.055, "dopants": {"Ba": {"effective_coordination_number": 5.98, "oxygen_bond_angstrom": 2.722, "share_of_its_oxygens_on_Si": 0.87, "share_of_its_oxygens_on_Hf": 0.13}, "Lu": {"effective_coordination_number": 5.25, "oxygen_bond_angstrom": 2.215, "share_of_its_oxygens_on_Si": 0.46, "share_of_its_oxygens_on_Hf": 0.65}}, "Si_O_Si_bridges": 41, "oxygens_on_one_Si": 14, "O_O_bonds": 0}, "structure_from_the_learned_potentials": {"cell_angstrom": [10.5, 10.5, 29.0], "elements": "O Si O O O Si Si Si Si O O Si O O Si O O Si O O O Si O O O O O Si Si Si O O O O O Si O Si O Si O O O Si Si O O O Si Si O O Si O Si O O O O O O Si O O Si O O O O O O Si Hf O O Hf O Hf O Hf O O Hf O Hf O O O O O Hf Hf Hf O O Hf O O O Hf O Hf O Hf O O O O Hf Hf Hf Hf O Hf O O O Hf O O O O O Hf O Hf O O O O Hf O O O O Hf O O O O O Hf O O Ba O O Lu O O Lu O Ba O O O O Lu Lu O Lu Lu O", "tags": "0001011010000111101011011110001101000101110000011001111010000110010101112222112111222211111122212211222211112211122221122121221111122111212222111111111111111111111", "positions_angstrom": [[9.705, 2.914, 5.273], [5.353, 4.503, 6.684], [2.316, 9.972, 5.798], [5.457, 3.164, 14.685], [0.91, 6.389, 7.614], [9.018, 6.541, 12.456], [6.586, 9.453, 10.885], [0.956, 6.766, 6.014], [2.516, 8.528, 14.456], [6.154, 0.969, 7.879], [7.594, 1.298, 5.711], [10.492, 2.656, 8.424], [0.578, 3.699, 7.328], [7.55, 8.7, 9.849], [4.239, 3.502, 13.668], [1.484, 6.051, 10.346], [1.814, 10.054, 10.375], [9.18, 1.547, 6.05], [5.379, 10.09, 10.037], [6.654, 5.392, 6.305], [2.721, 3.561, 10.966], [10.006, 9.244, 13.789], [1.204, 1.643, 8.801], [9.957, 10.476, 12.692], [9.174, 8.103, 13.011], [5.647, 3.844, 10.623], [10.287, 5.735, 13.037], [7.882, 5.614, 7.31], [3.874, 9.891, 6.334], [2.011, 6.292, 8.799], [2.8, 8.813, 16.028], [6.418, 6.255, 9.978], [5.508, 2.968, 6.167], [2.645, 6.894, 14.25], [10.183, 0.298, 5.7], [0.75, 9.684, 6.263], [4.953, 0.424, 5.632], [7.785, 7.136, 9.65], [9.308, 1.839, 7.648], [4.279, 2.957, 10.822], [9.83, 0.402, 10.073], [4.381, 2.42, 12.373], [0.666, 5.363, 5.191], [6.073, 1.426, 6.314], [3.725, 6.947, 6.497], [9.153, 5.271, 6.466], [5.13, 4.514, 8.305], [2.431, 4.666, 8.704], [1.61, 4.338, 10.038], [10.303, 4.247, 6.007], [4.221, 5.457, 6.039], [0.144, 3.623, 9.816], [0.828, 0.104, 9.285], [7.544, 0.102, 11.545], [6.262, 4.742, 9.416], [3.804, 10.355, 7.899], [9.009, 2.233, 11.953], [2.442, 7.147, 5.561], [4.506, 8.368, 6.26], [0.769, 9.697, 7.897], [0.193, 8.203, 5.797], [9.076, 0.67, 11.486], [5.984, 8.519, 12.028], [7.91, 7.113, 7.961], [4.909, 0.551, 8.848], [1.117, 9.084, 13.895], [7.689, 4.542, 8.531], [4.263, 1.82, 9.679], [3.37, 6.848, 8.093], [9.419, 9.458, 15.26], [8.879, 6.641, 10.768], [8.966, 2.516, 13.596], [0.924, 6.396, 23.37], [0.916, 2.394, 21.802], [0.924, 4.919, 21.986], [4.422, 1.142, 23.383], [9.646, 0.997, 19.415], [2.622, 9.963, 18.027], [2.674, 5.245, 23.802], [0.851, 2.102, 19.73], [4.779, 4.988, 13.143], [6.563, 4.851, 16.422], [6.172, 3.805, 22.276], [6.174, 10.494, 23.809], [0.92, 1.139, 23.382], [7.92, 10.172, 21.988], [4.285, 0.693, 18.052], [2.646, 3.462, 20.166], [2.748, 8.83, 20.016], [1.036, 3.305, 18.125], [6.237, 4.816, 18.462], [4.315, 2.087, 19.594], [7.923, 6.395, 23.373], [4.419, 7.642, 21.795], [0.922, 10.174, 21.981], [9.694, 4.624, 18.087], [2.671, 2.436, 23.757], [7.917, 2.395, 21.797], [9.278, 1.64, 16.708], [6.533, 5.05, 14.434], [6.175, 7.685, 23.75], [7.922, 1.143, 23.381], [4.423, 10.17, 21.994], [2.672, 3.803, 22.281], [8.25, 5.993, 18.492], [6.603, 0.447, 16.56], [2.449, 0.943, 19.617], [10.273, 4.522, 16.193], [6.172, 9.057, 22.278], [9.671, 9.06, 22.267], [6.02, 10.067, 18.208], [2.669, 4.803, 18.451], [6.31, 1.063, 19.549], [4.423, 6.39, 23.377], [2.666, 7.688, 23.748], [9.665, 2.439, 23.759], [7.918, 7.645, 21.788], [1.03, 7.578, 19.674], [2.752, 6.3, 19.842], [9.673, 5.25, 23.8], [4.422, 4.919, 21.987], [7.834, 3.355, 18.099], [9.673, 7.69, 23.738], [4.465, 7.423, 19.677], [4.419, 2.391, 21.797], [2.671, 9.056, 22.273], [4.506, 8.589, 17.946], [9.658, 3.575, 20.089], [0.885, 8.802, 18.127], [6.11, 8.858, 20.111], [7.839, 7.653, 19.62], [9.674, 10.495, 23.798], [6.172, 5.243, 23.801], [9.671, 8.356, 20.179], [7.856, 9.025, 18.125], [7.992, 2.192, 19.736], [2.668, 10.493, 23.801], [6.235, 3.552, 20.155], [7.922, 4.922, 21.985], [0.924, 7.644, 21.784], [6.169, 2.436, 23.752], [9.67, 3.807, 22.281], [4.412, 3.536, 18.258], [0.592, 5.863, 18.732], [6.819, 9.632, 14.351], [7.565, 6.107, 13.045], [5.507, 6.961, 14.796], [1.154, 5.08, 14.551], [1.31, 0.617, 17.053], [2.456, 5.392, 16.538], [0.569, 2.387, 16.132], [8.126, 3.777, 14.245], [2.143, 0.764, 12.423], [4.506, 5.998, 18.103], [3.686, 9.113, 13.508], [8.049, 1.336, 14.237], [0.031, 2.637, 14.069], [9.718, 10.124, 17.339], [4.618, 7.182, 12.914], [2.709, 3.537, 14.177], [3.938, 6.923, 16.285], [7.324, 2.374, 16.005], [6.196, 6.337, 19.869]]}, "structure_after_r2SCAN": {"cell_angstrom": [10.5, 10.5, 29.0], "elements": "O Si O O O Si Si Si Si O O Si O O Si O O Si O O O Si O O O O O Si Si Si O O O O O Si O Si O Si O O O Si Si O O O Si Si O O Si O Si O O O O O O Si O O Si O O O O O O Si Hf O O Hf O Hf O Hf O O Hf O Hf O O O O O Hf Hf Hf O O Hf O O O Hf O Hf O Hf O O O O Hf Hf Hf Hf O Hf O O O Hf O O O O O Hf O Hf O O O O Hf O O O O Hf O O O O O Hf O O Ba O O Lu O O Lu O Ba O O O O Lu Lu O Lu Lu O", "tags": "0001011010000111101011011110001101000101110000011001111010000110010101112222112111222211111122212211222211112211122221122121221111122111212222111111111111111111111", "positions_angstrom": [[9.705, 2.914, 5.273], [5.353, 4.503, 6.684], [2.316, 9.972, 5.798], [5.565, 3.029, 14.594], [0.91, 6.389, 7.614], [9.114, 6.452, 12.316], [6.619, 9.444, 10.828], [0.956, 6.766, 6.014], [2.617, 8.413, 14.246], [6.154, 0.969, 7.879], [7.594, 1.298, 5.711], [10.492, 2.656, 8.424], [0.578, 3.699, 7.328], [7.578, 8.698, 9.791], [4.322, 3.367, 13.621], [1.516, 6.052, 10.35], [1.856, 10.039, 10.338], [9.18, 1.547, 6.05], [5.386, 10.094, 10.034], [6.654, 5.392, 6.305], [2.759, 3.582, 10.966], [10.115, 9.149, 13.618], [1.204, 1.643, 8.801], [10.036, 10.399, 12.557], [9.273, 8.01, 12.862], [5.676, 3.818, 10.603], [10.381, 5.637, 12.874], [7.882, 5.614, 7.31], [3.874, 9.891, 6.334], [2.011, 6.292, 8.799], [2.918, 8.687, 15.816], [6.422, 6.255, 9.976], [5.508, 2.968, 6.167], [2.738, 6.781, 14.037], [10.183, 0.298, 5.7], [0.75, 9.684, 6.263], [4.953, 0.424, 5.632], [7.8, 7.132, 9.623], [9.308, 1.839, 7.648], [4.3, 2.942, 10.788], [9.831, 0.314, 9.97], [4.437, 2.327, 12.301], [0.666, 5.363, 5.191], [6.073, 1.426, 6.314], [3.725, 6.947, 6.497], [9.153, 5.271, 6.466], [5.13, 4.514, 8.305], [2.429, 4.662, 8.689], [1.626, 4.339, 10.036], [10.303, 4.247, 6.007], [4.221, 5.457, 6.039], [0.156, 3.633, 9.808], [0.853, 0.09, 9.267], [7.578, 0.073, 11.498], [6.271, 4.738, 9.408], [3.804, 10.355, 7.899], [9.073, 2.175, 11.786], [2.442, 7.147, 5.561], [4.506, 8.368, 6.26], [0.769, 9.697, 7.897], [0.193, 8.203, 5.797], [9.115, 0.599, 11.388], [6.076, 8.453, 11.943], [7.91, 7.113, 7.961], [4.909, 0.551, 8.848], [1.221, 8.99, 13.704], [7.689, 4.542, 8.531], [4.247, 1.827, 9.633], [3.37, 6.848, 8.093], [9.551, 9.335, 15.099], [8.942, 6.587, 10.648], [9.069, 2.434, 13.422], [1.069, 6.157, 23.116], [1.061, 2.154, 21.548], [1.069, 4.68, 21.733], [4.567, 0.903, 23.129], [9.788, 0.788, 19.175], [2.755, 9.776, 17.813], [2.819, 5.006, 23.549], [1.012, 1.899, 19.471], [4.81, 4.859, 13.087], [6.728, 4.775, 16.23], [6.317, 3.566, 22.022], [6.319, 10.254, 23.555], [1.066, 0.9, 23.128], [8.065, 9.933, 21.734], [4.431, 0.493, 17.858], [2.791, 3.254, 19.913], [2.894, 8.613, 19.773], [1.2, 3.126, 17.878], [6.372, 4.643, 18.245], [4.475, 1.906, 19.353], [8.068, 6.156, 23.119], [4.564, 7.403, 21.541], [1.067, 9.935, 21.727], [9.826, 4.426, 17.865], [2.816, 2.196, 23.503], [8.062, 2.156, 21.543], [9.441, 1.505, 16.511], [6.64, 4.948, 14.27], [6.32, 7.446, 23.496], [8.066, 0.904, 23.127], [4.568, 9.931, 21.74], [2.817, 3.564, 22.027], [8.401, 5.793, 18.294], [6.748, 0.312, 16.392], [2.588, 0.73, 19.406], [10.403, 4.365, 15.982], [6.317, 8.818, 22.024], [9.816, 8.82, 22.013], [6.158, 9.872, 18.001], [2.805, 4.619, 18.2], [6.474, 0.849, 19.338], [4.568, 6.15, 23.124], [2.811, 7.449, 23.494], [9.81, 2.2, 23.505], [8.063, 7.406, 21.534], [1.165, 7.371, 19.429], [2.89, 6.094, 19.6], [9.818, 5.011, 23.547], [4.566, 4.68, 21.734], [7.953, 3.176, 17.873], [9.818, 7.451, 23.484], [4.601, 7.219, 19.432], [4.564, 2.152, 21.544], [2.816, 8.817, 22.019], [4.65, 8.396, 17.695], [9.807, 3.354, 19.84], [1.023, 8.613, 17.895], [6.248, 8.648, 19.863], [7.986, 7.456, 19.371], [9.818, 10.256, 23.544], [6.318, 5.004, 23.547], [9.812, 8.159, 19.926], [7.99, 8.823, 17.876], [8.143, 1.98, 19.487], [2.813, 10.254, 23.548], [6.351, 3.33, 19.908], [8.067, 4.683, 21.731], [1.07, 7.405, 21.53], [6.314, 2.197, 23.498], [9.815, 3.568, 22.028], [4.556, 3.337, 18.0], [0.72, 5.66, 18.516], [6.967, 9.442, 14.237], [7.658, 6.019, 12.893], [5.63, 6.882, 14.598], [1.268, 4.971, 14.391], [1.458, 0.457, 16.859], [2.558, 5.298, 16.323], [0.734, 2.221, 15.899], [8.225, 3.682, 14.058], [2.196, 0.746, 12.381], [4.642, 5.803, 17.873], [3.776, 9.002, 13.301], [8.189, 1.228, 14.066], [0.148, 2.54, 13.848], [9.856, 9.977, 17.163], [4.697, 7.073, 12.717], [2.796, 3.339, 14.144], [4.08, 6.803, 16.077], [7.452, 2.23, 15.817], [6.335, 6.138, 19.644]]}, "run_times": ["melt and quench of 2 cells with the learned potential PET-MAD, 64 runs (163 atoms): 1,997 to 6,034 s each on 4 vCPUs (AMD EPYC, Intel Xeon).", "r²SCAN relaxation, 128 runs (163 atoms): 150 to 2,032 s each on 16 vCPUs (AMD EPYC, Intel Xeon).", "HSE06 single point, 4 runs (163 atoms): 460 to 1,134 s each on 16 vCPUs (AMD EPYC, Intel Xeon)."]}